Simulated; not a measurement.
{"formula": "CsBr", "space_group": "Pm-3m", "property": "the elastic constants, and the bulk, shear and Young's moduli", "method": {"name": "small strains, starting from the crystal as relaxed in BEEF-vdW", "program": "VASP 6.6.1", "run_in": "BEEF-vdW", "as_run": ["VASP strained the relaxed crystal, in BEEF-vdW."], "in_general": "The cell is strained slightly along each independent direction, its atoms are relaxed, and the elastic constants are read from the stresses, in the ground state's own method and magnetic order. The moduli are Hill's means for a dense polycrystal at 0 K. They say how a perfect crystal gives at first, and nothing of when it yields or breaks. Our DFT code, VASP or ABINIT gives the forces and stresses, and our own scripts fit the constants to them. Outside our DFT code they also relax the atoms, and they correct VASP's stress for its cutoff."}, "notes": ["VASP strained the relaxed crystal, in BEEF-vdW."], "values": {"bulk_modulus_in_GPa": 11, "shear_modulus_in_GPa": 6, "Young's_modulus_in_GPa": 16}, "structure": {"cell": {"a": 4.459}, "sites": [["Cs", "1a", 0, 0, 0], ["Br", "1b", 0.5, 0.5, 0.5]], "relaxed_in": "BEEF-vdW", "starting_structure": "a measured one from the Crystallography Open Database"}, "notes_on_the_results": {"notes": ["Elastic constants in GPa (atoms relaxed under strains of about 1%): C₁₁ = 25.2, C₁₂ = 3.9, C₄₄ = 4.2.", "A polycrystal, by Hill's mean: bulk modulus 11.0 GPa, shear modulus 6.2 GPa, Young's modulus 15.6 GPa, Poisson's ratio 0.26."]}, "run_times": {"this_calculation": ["The learned potential PET-OMat, finite-difference Hessian to precondition DFT's relaxation, 2 runs (2 atoms): 1 s each on 4 vCPUs (AMD EPYC).", "VASP, BEEF-vdW relaxation in a fixed cell for the elastic constants, 2 runs (2 atoms, 256 k-points, 1 step): 20 to 31 s each on 16 vCPUs (AMD EPYC).", "Together these used 14 vCPU-minutes."]}}